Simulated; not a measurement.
{"formula": "La2PtIn", "space_group": "Cmcm", "property": "orbital make-up of the electronic states", "method": {"name": "r²SCAN, with Löwdin's projections of the states", "program": "our DFT code", "known_error": "In our tests on 61 crystals, our DFT code and VASP agreed within 0.05 eV on a centre and 1 point on a share nine times in ten, but another choice of orbitals often changes a share by 10 to 60% of itself, and typically moves a centre by 0.1 eV, or by 0.3 for an early metal's d and 0.7 for a metal's p."}, "notes": ["Our DFT code projects the states on free atoms' orbitals, made orthogonal by Löwdin's method, and our own script averages over energy, so counts and shares are approximate.", "A shell's centre is the mean energy of the middle 80% of its filled states, over all its element's atoms, and its marks are the means around their 10% and 90% points. Its count includes its share of the bonds, so a formally empty shell has one too.", "Energies are from the Fermi level, and states are counted down to −12 eV, or −17 for La 5d, In 5s and In 5p. A shell may have gaps between its marks, so its centre is a mean and needn't be a level. Weight in a distant band can pull a mark far out, and the centre too.", "Densities of states are of both spins, and are converged to about 5%, except beside narrow peaks and in dips. Those at the Fermi level are averaged over about 0.1 eV, so beside a steep edge they take in its tail.", "The rest of the states lies in shells that aren't named, such as most elements' outer s, or in no orbital, as between the atoms. Most metals' empty p shells aren't projected on, so their neighbours' counts and shares take in part of that weight.", "The d shell of La is wide enough to take in part of the neighbours' states, so its weight in the filled states and at the Fermi level can be too high.", "The f shell of La is empty in the free atom, so its count is mixed in from other states, and its weight in the filled states and at the Fermi level depends much on the projection.", "These states are calculated without spin–orbit coupling, which would split In 5p and Pt 5d."], "values": {"filled_shells": {"La 5d": {"electrons_per_atom": 2.1, "centre_eV": -2.2, "lower_mark_eV": -4.7, "upper_mark_eV": -0.2}, "La 4f": {"electrons_per_atom": 0.2, "centre_eV": -2.09, "lower_mark_eV": -4.0, "upper_mark_eV": -0.2}, "Pt 5d": {"electrons_per_atom": 8.9, "centre_eV": -3.65, "lower_mark_eV": -4.1, "upper_mark_eV": -3.2}, "In 5s": {"electrons_per_atom": 1.3, "centre_eV": -5.31, "lower_mark_eV": -6.4, "upper_mark_eV": -2.6}, "In 5p": {"electrons_per_atom": 2.0, "centre_eV": -1.56, "lower_mark_eV": -4.1, "upper_mark_eV": -0.3}}, "states_at_the_fermi_level_per_eV_per_atom": 0.8, "mean_states_per_eV_per_atom_in_ranges_from_the_fermi_level": {"−1.5 to 0 eV": 0.67, "−0.3 to 0 eV": 0.78, "0 to 0.3 eV": 0.77, "0 to 1.5 eV": 0.92}, "shares_at_the_fermi_level_percent": {"La 5d": 58, "In 5p": 18, "La 4f": 6, "Pt 5d": 3, "In 5s": 1, "the rest": 14}, "states_at_the_fermi_level_per_eV_per_atom_of_its_element": {"La 5d": 0.93, "La 4f": 0.092, "Pt 5d": 0.099, "In 5s": 0.039, "In 5p": 0.57}}, "structure": {"cell": {"a": 4.082, "b": 15.395, "c": 7.512}, "sites": [["La", "8f", 0, 0.1381, 0.0057], ["Pt", "4c", 0, 0.3023, 0.25], ["In", "4c", 0, 0.4972, 0.25]], "relaxed_in": "r²SCAN", "starting_structure": "a calculated one from the Alexandria database"}, "ground_state": {"method": "r²SCAN", "program": "our DFT code", "energy_above_hull_meV_per_atom": 47, "magnetic_order": "none"}, "repeats": [{"of": "the analysis of the shells", "report": ["Our own script projected VASP's r²SCAN states of our DFT code's structure on free atoms' orbitals, made orthogonal by Löwdin's method, so counts and shares are approximate.", "Filled states per atom, of the shells that this analysis covers, with their centre, and in brackets their mean energies around the 10% and the 90% mark: La 5d, 2.1 electrons at −2.20 eV (−4.73 to −0.24); La 4f, 0.2 electrons at −2.15 eV (−3.99 to −0.20); Pt 5d, 8.8 electrons at −3.65 eV (−4.06 to −3.16); In 5s, 1.2 electrons at −5.31 eV (−6.46 to −2.62); In 5p, 2.0 electrons at −1.56 eV (−4.17 to −0.29).", "Energies are from the Fermi level, and states are counted down to −12 eV, or −17 for La 5d, In 5s and In 5p. A shell may have gaps between its marks, and a little weight in a distant band can pull either one far out. The d shell of La is wide enough to take in part of its neighbours' states, so its count can be too high. The f shell of La is empty in the free atom, so what is counted in it is mixed in from other states, and depends much on the projection."]}, {"of": "the analysis of the Fermi level", "report": ["Our own script projected VASP's r²SCAN states of our DFT code's structure on free atoms' orbitals, made orthogonal by Löwdin's method, so counts and shares are approximate.", "States at the Fermi level, per eV and per atom of each element: La 5d 0.940, La 4f 0.095, Pt 5d 0.098, In 5s 0.041 and In 5p 0.567. So the states there are 59% La 5d, 6% La 4f, 3% Pt 5d, 1% In 5s, 18% In 5p and 14% in other orbitals. The d shell of La is wide enough to take in part of its neighbours' states, so its share can be too high. The f shell of La is empty in the free atom, so its share depends much on the projection.", "All the states, of both spins, per eV and atom: 0.803 at the Fermi level. Below it they average 0.777 over 0.3 eV and 0.667 over 1.5 eV, and above it 0.768 and 0.898.", "Within 1.5 eV of the Fermi level, and averaged over about 0.1 eV, that density is highest (1.27) at the upper end of that range. It is lowest (0.50) at −1.35 eV."]}], "notes_on_the_results": {"notes": ["Within 1.5 eV of the Fermi level the density of states, per eV and atom and averaged over about 0.1 eV, is highest (1.32) at the upper end of that range. Within 1.5 eV of the Fermi level it is lowest (0.50) at −1.35 eV."]}, "run_times": {"this_property": ["Our DFT code, r²SCAN single point with density of states (8 atoms, 405 k-points, 2,601-point k-mesh for the density of states): 42 s on 16 vCPUs (AMD EPYC)."]}}